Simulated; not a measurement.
{"step": "HCOOH* → CHOH* + O*", "covered_by": "Cl*, 10 in the cell, or 8.9 a nm²", "face": "Mo(110)", "about": "Part of a network of reactions for the thermal atomic layer deposition of Mo on itself. The slab was cut from the crystal at rev-vdW-DF2's lattice (a = 3.149 Å), and is 6.7 Å thick, with its lowest 50% of atoms held. In rev-vdW-DF2's tests of this slab with Cl, CO and an adatom, a finer k-mesh than the energies' moved an energy of adsorption by up to 0.03 eV (1.5%), a wider cell (where the site was the same) by 0.02 eV (0.8%), and more held layers by 0.02 eV (0.9%), where the percentages are of those energies' mean size. ", "method": "Plane-wave PAW DFT in our DFT code. rev-vdW-DF2 made the structures and vibrations, from starts that learned potentials proposed, and r²SCAN+rVV10, optB88-vdW and RPBE are single points on those structures. optB88-vdW is close kin to rev-vdW-DF2, so their agreement shows little. RPBE has no dispersion, so it binds large fragments too weakly, to the slab and to each other. A star marks what is adsorbed. Energies are electronic, with no zero-point energy unless they say so. PET-MAD ran with D3 dispersion. The slab is Mo64, with its lowest 32 atoms held, in a cell of 1.12 nm² by 25 Å, with a dipole correction. Its k-mesh is 2×2 shifted for structures and 3×3 for energies, which are extrapolated from a Gaussian smearing of 0.2 eV. Each energy had a search for lower electronic states. rev-vdW-DF2's also tested for a magnet, and the other methods have spin only where it found one. In a bond or a structure the slab's atoms are marked (s) and the layer's (l), and z is from the slab's highest atom under the layer alone. Atoms count as bonded within 1.22 times the sum of their covalent radii plus 0.1 Å, and hollows of different stacking aren't told apart. Wavenumbers are with the slab held still, so by the reduced mass the stretch of a bond to one of its atoms is too low, by up to about half where that atom is much the lighter. The layer is held still too, so the stretch of a heavy atom's bond to one of its light atoms can be several times too low. The layer's copies are spectators, and whatever the equation names is added to them. Every structure has that same count, which stay whole on the slab but are arranged anew, and its energy is taken against the layer alone, as its own search arranged it, which needn't be the lowest way. What is added can squeeze the spectators into the rest of a small cell, which can cost more than on a wide face at this coverage. Only a metal atom that is added, bare or in a complex, may bond to spectators, and not if one of its ligands is their like. Any other bond to one counts as another species, and so as another step. Whether such a layer would form, or last at a process's temperature, isn't tested here. Each reactant and product is at its lowest found, in a cell of its own with the whole layer.", "the_layer_alone_in_rev-vdW-DF2": {"copies_by_their_bonds": {"Cl to 3 Mo": 10}}, "search": "The learned potential PET-MAD began 18 scans and 40 guesses with the bonds half made, tried tops in 64 further arrangements of the spectators, and refined the lowest. DFT tried 2 of its lowest paths, and a lower one may exist. Moves between sites, of the spectators too, are taken to be faster than the step.", "known_errors": ["Against 15 barriers of small molecules on Ru, Rh, Ir and NiAl, derived from measurements (three are those of functionals that match molecular beams, one of them RPBE), the mean absolute error was 0.41 eV (46% of the mean size) in rev-vdW-DF2, 0.50 (55%) in r²SCAN+rVV10, 0.35 (39%) in optB88-vdW and 0.16 (18%) in RPBE. On average rev-vdW-DF2 put the 7 from the gas 0.56 eV (77%) too low, the 5 splittings on the surface 0.29 eV (31%) too low and the 3 recombinations 0.28 eV (22%) too high. In rev-vdW-DF2, 29 differences between them of over 0.2 eV (0.87 on average) were 58% off, and 86% had the right sign. So rev-vdW-DF2 missed our pass mark (0.2 eV and 25%, with differences under 50% off and 85% right in sign). RPBE met it. Trends between faces are barely tested. No measured case had a halogen, a precursor or a large ligand, or was on Mo or a silicide.", "That check is of clean faces. Among spectators only two values were checked, water's binding among O on Ru and CO's barrier to burning among O on Rh (with 0.44 of a layer, against the measured 0.5), and the mean absolute error was 0.18 eV (20% of the mean size) in rev-vdW-DF2, 0.33 (37%) in r²SCAN+rVV10, 0.18 (21%) in optB88-vdW and 0.27 (30%) in RPBE. These are too few for a pass.", "A lower arrangement may exist. A fragment that is no step's reactant has seldom had such a start.", "Of 161 random states and tops on covered faces, a search twice as long from another seed found one lower by over 0.1 eV for 29 (18%), by 1.12 eV at most, and only a higher one for 25. It found one for 1 of the 2 that had none.", "In 14 random cases with no spin in the narrower cells, VASP's r²SCAN+rVV10 gave the saddles' heights over their two ends within 0.008 eV of this program's on average (1.0% of their mean size), and 0.04 eV at worst."], "outcome": "The top is a saddle that was converged on DFT's forces, with a negative curvature along its mode. DFT relaxations from its two sides gave the structures before and after it. Those could stop at 0.05 eV/Å, so either may be a shelf and no true minimum.", "top_above_the_reactants_eV": {"covered": {"rev-vdW-DF2": 0.5, "r²SCAN+rVV10": 0.28, "optB88-vdW": 0.61, "RPBE": 1.61, "range": "1.33 eV, 177% of their mean size (0.33 eV without RPBE)"}, "clean": {"rev-vdW-DF2": 0.38, "r²SCAN+rVV10": 0.4, "optB88-vdW": 0.36, "RPBE": 0.39}}, "top_above_the_free_molecule_eV": {"covered": {"rev-vdW-DF2": 0.25, "r²SCAN+rVV10": -0.01, "optB88-vdW": 0.29, "RPBE": 1.7, "range": "1.71 eV, 304% of their mean size (0.30 eV without RPBE)", "signs": "too near zero to tell"}, "clean": {"rev-vdW-DF2": -1.31, "r²SCAN+rVV10": -1.54, "optB88-vdW": -1.36, "RPBE": -0.28}}, "top_above_the_products_eV": {"covered": {"rev-vdW-DF2": 0.98, "r²SCAN+rVV10": 1.16, "optB88-vdW": 0.88, "RPBE": 0.79, "range": "0.37 eV, 39% of their mean size (0.28 eV without RPBE)"}, "clean": {"rev-vdW-DF2": 1.51, "r²SCAN+rVV10": 1.61, "optB88-vdW": 1.46, "RPBE": 1.51}}, "reaction_energy_eV": {"covered": {"rev-vdW-DF2": -0.48, "r²SCAN+rVV10": -0.88, "optB88-vdW": -0.27, "RPBE": 0.83, "range": "1.71 eV, 278% of their mean size (0.61 eV without RPBE)", "signs": "differ, but only by RPBE's"}, "clean": {"rev-vdW-DF2": -1.13, "r²SCAN+rVV10": -1.21, "optB88-vdW": -1.1, "RPBE": -1.12}}, "rise_of_the_top_from_the_clean_face_eV": {"rev-vdW-DF2": 1.57, "r²SCAN+rVV10": 1.53, "optB88-vdW": 1.65, "RPBE": 1.98, "range": "0.45 eV, 27% of their mean size (0.12 eV without RPBE)", "signs": "agree"}, "rates": {"about": "By transition-state theory, at kT/h over the highest in free energy of the top and the two sides, with no tunnelling, diffusion or count of equivalent paths. Where two fragments meet, a constant is per site, and is to be multiplied by both coverages. The adsorbate's atoms vibrate harmonically on a rigid slab, with imaginary modes and those under 50 cm⁻¹ raised to that, which understates the entropy of what is loosely bound. They leave out the layer's own vibrations and the entropy of its arrangements.", "°C": [200, 300, 400], "forward": {"rev-vdW-DF2_zero_point_change_to_the_top_eV": -0.02, "rev-vdW-DF2_prefactor_over_the_top_at_300_°C_per_s": "1.0e+10", "log10_rate_constant_per_s": {"rev-vdW-DF2": [5.0, 5.9, 6.5], "r²SCAN+rVV10": [7.4, 7.8, 8.1], "optB88-vdW": [3.9, 4.9, 5.6], "RPBE": [-6.9, -3.9, -1.9], "range": [14.3, 11.7, 10.0], "range_without_RPBE": [3.5, 2.9, 2.5]}}, "backward": {"rev-vdW-DF2_zero_point_change_to_the_top_eV": 0.06, "rev-vdW-DF2_prefactor_over_the_top_at_300_°C_per_s": "4.1e+12", "log10_rate_constant_per_s": {"rev-vdW-DF2": [1.5, 3.5, 4.8], "r²SCAN+rVV10": [-0.4, 1.9, 3.5], "optB88-vdW": [2.6, 4.3, 5.6], "RPBE": [3.6, 5.1, 6.2], "range": [4.0, 3.2, 2.7], "range_without_RPBE": [3.0, 2.4, 2.1]}}, "from_the_gas": {"about": "Of an ideal gas that is trapped at every collision, and then either leaves or takes this step, on 15 sites a nm². It assumes a free way to where the path begins, which may be a ready hole in the layer, so the real chance may be orders of magnitude lower.", "collisions_per_site_and_s_at_10_Pa": [12000.0, 11000.0, 10000.0], "log10_chance_per_collision_if_the_way_in_is_free": {"rev-vdW-DF2": [-8.0, -7.5, -7.0], "r²SCAN+rVV10": [-5.2, -5.1, -5.0], "optB88-vdW": [-8.4, -7.8, -7.3], "RPBE": [-23.4, -20.2, -17.8], "range": [18.2, 15.1, 12.8], "range_without_RPBE": [3.2, 2.7, 2.3]}}}, "in_rev-vdW-DF2": {"apart": {"HCOOH*": "it lies clear of the slab", "CHOH*": "C to 4 Mo; H to 1 Mo", "O*": "O to 3 Mo"}, "along_the_path": {"before": {"eV_against_the_top_on_the_structures_mesh": -0.01, "parting_O1–C2_Å": 1.52, "bonded": "O to 3 Mo; C to 1 Mo"}, "top": {"eV_against_the_top_on_the_structures_mesh": 0.0, "parting_O1–C2_Å": 1.69, "bonded": "O to 3 Mo; C to 1 Mo"}, "after": {"eV_against_the_top_on_the_structures_mesh": -0.57, "parting_O1–C2_Å": 2.64, "bonded": "O to 3 Mo; C to 2 Mo"}}, "at_the_top": {"bonds_to_the_slab_Å": {"O1–Mo(s)": [2.09, 2.13, 2.14], "C2–Mo(s)": [2.16]}, "own_bonds_Å": {"O1–C2": 1.69, "C2–H3": 1.09, "C2–O4": 1.33, "O4–H5": 0.98}, "bader_charge_e": -0.87, "bader_charges_e": {"O1": -0.99, "C2": 0.57, "H3": 0.07, "O4": -1.1, "H5": 0.57}, "work_function_eV": {"the_layer_alone": 4.63, "with_it": 4.62}, "wavenumbers_cm-1": "196i 143 199 255 332 434 447 529 589 1032 1182 1223 1371 3035 3434", "to_the_nearest_spectators_Å": ["H5–Cl(l) 2.17", "H3–Cl(l) 2.49", "H3–Cl(l) 2.63"], "structure_Å": "O1 0.00 0.00 1.17; C2 -1.12 0.98 1.97; H3 -0.44 1.71 2.41; O4 -1.74 0.33 2.96; H5 -2.49 -0.20 2.62; Mo(s) -0.39 -1.73 -0.01; Mo(s) -1.34 0.87 -0.18; Mo(s) 1.53 0.75 -0.13; Cl(l) -4.35 -0.94 1.75; Cl(l) 1.84 2.45 1.76; Cl(l) -0.81 4.23 1.73"}}, "notes": ["HCOOH* is bound differently on the clean face (O to 2 Mo; C to 1 Mo; O to 1 Mo), so the two faces' values are of unlike states."], "doubts": ["The barrier to getting through the layer from the gas has no estimate here, and may be what limits this step.", "Some of these results are doubtful; see the notes after them."], "notes_on_the_results": {"doubts": ["In rev-vdW-DF2 1 of 5 starts of CHOH* on the clean face didn't stay as they were. The lowest of those became COH* + H*, 0.67 eV below the given state, which may be short-lived."]}, "run_times": ["a search for a fragment's layers with the learned potential PET-MAD (80 atoms): 1,005 s on 16 vCPUs (AMD EPYC).", "anneals by molecular dynamics, and relaxations with a learned potential, and not DFT (74 atoms): 76 s on one shared H100.", "relaxations with a learned potential, and not DFT (74 atoms): 2 s on one shared H100.", "rev-vdW-DF2 relaxation of a slab in our DFT code, 5 runs (74 atoms): 46 to 107 s each on 16 vCPUs (AMD EPYC).", "rev-vdW-DF2 single point on a slab in our DFT code, with a search for lower electronic states, 4 runs (74 to 79 atoms): 24 to 526 s each on 16 vCPUs (AMD EPYC).", "a search for a fragment's poses with the learned potential PET-MAD (69 atoms): 295 s on 16 vCPUs (AMD EPYC).", "a search for a step's saddles with the learned potential PET-MAD, 2 runs (69 to 79 atoms): 1,169 to 1,210 s each on 16 vCPUs (AMD EPYC, Intel Xeon).", "a search for a fragment's poses among spectators with the learned potential PET-MAD (79 atoms): 585 s on 16 vCPUs (Intel Xeon).", "rev-vdW-DF2 search for a saddle and its ends in our DFT code, with the learned potential PET-MAD choosing the steps (79 atoms): 962 s on 16 vCPUs (AMD EPYC).", "r²SCAN+rVV10 single point on a slab in our DFT code, with a search for lower electronic states, 2 runs (74 to 79 atoms): 152 to 760 s each on 16 vCPUs (AMD EPYC, Intel Xeon).", "optB88-vdW single point on a slab in our DFT code, with a search for lower electronic states, 2 runs (74 to 79 atoms): 42 to 72 s each on 16 vCPUs (AMD EPYC).", "RPBE single point on a slab in our DFT code, with a search for lower electronic states, 2 runs (74 to 79 atoms): 41 to 74 s each on 16 vCPUs (AMD EPYC, Intel Xeon).", "rev-vdW-DF2 force constants of an adsorbate by finite differences in our DFT code (79 atoms): 566 s on 16 vCPUs (AMD EPYC)."]}